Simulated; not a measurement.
{"formula": "TbCo2Ge2", "space_group": "I4/mmm", "property": "altermagnetism and spin splitting", "method": {"name": "r²SCAN", "program": "our DFT code", "known_error": "Its classing of a given order agreed with a second analysis for all 137 antiferromagnets in our tests, so it is as sure as the calculated order and structure."}, "notes": ["In the calculated order, spins are opposed in half of the Co–Co pairs at 2.83 Å and in all at 4.01 Å. The real crystal's pattern can be another.", "The class leaves out the moments of the 4f electrons that are held in the core, and so holds only while those have no order of their own.", "The remaining notes are on the crystal's structure and ground state.", "Tb is calculated as trivalent, with its 4f electrons held in the core, so their moment and levels are left out. Its PAW file is pslibrary's, regenerated with an added f projector that was set by agreement with VASP.", "r²SCAN can give a metal moments that are too large, or that the real one lacks, and can choose the wrong order."], "caution": "The crystal's structure or ground state is in some doubt; see the notes after the results.", "structure": {"cell": {"a": 4.008, "c": 9.843}, "sites": [["Tb", "2a", 0, 0, 0], ["Co", "4d", 0, 0.5, 0.25], ["Ge", "4e", 0, 0, 0.3693]], "relaxed_in": "r²SCAN", "starting_structure": "a measured one from the Crystallography Open Database"}, "values": {"is_altermagnet_without_4f_moments": false, "largest_spin_moment_within_a_sphere_without_4f_moments_μB": 0.93}, "ground_state": {"method": "r²SCAN", "program": "our DFT code", "energy_above_hull_meV_per_atom": 0, "magnetic_order_without_4f_moments": "antiferromagnetic"}, "notes_on_the_results": {"notes": ["It isn't an altermagnet, since a translation takes one spin's atoms to the other's, which makes the two spins' bands the same at every k-point. None of the orders that were searched is one.", "The remaining notes are on the crystal's structure and ground state.", "In its magnetic order, a distortion strains the crystal by up to 1.1%, which is averaged out in the structure that is given."]}}